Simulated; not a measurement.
{"formula": "Sr3Ca5Mn5Ti3O24", "space_group": "P1", "property": "refractive index and optical absorption", "method": {"name": "r²SCAN+U by independent particles, moved to HSE06's gap, without excitons, local fields, phonons or spin–orbit coupling", "program": "dft", "known_error": "We have no test on magnets, and in our tests on 54 other crystals with direct gaps over 1.2 eV, it missed the refractive index measured below the gap by 3% on average."}, "notes": ["In a magnet one shift for all transitions is crude, and those within an ion's own shell, which colour many such crystals, are missing.", "The onsets share the error of HSE06's gap. In our tests on 44 magnetic insulators of 3d metals, HSE06 missed the measured gap, mostly an edge of absorption, by 0.7 eV on average, and was usually too wide.", "The remaining notes are on the crystal's structure and ground state.", "In our tests on oxides, the gap in r²SCAN with a U missed measured ones by 0.5 eV on average, and was about as often too wide as too narrow.", "r²SCAN+U can choose the wrong magnetic order, or give one to a crystal that really has none."], "caution": "The crystal's structure or ground state is in some doubt; see the notes after the results.", "values": {"refractive_index_at_long_wavelengths": 2.44, "electronic_permittivity": 5.94, "refractive_index_at_589_nm": 2.67, "refractive_index_at_589_nm_by_polarisation": {"at 3° from a": 2.63, "at 17° from b": 2.68, "at 17° from c": 2.7}, "birefringence_at_long_wavelengths": 0.029, "birefringence_at_589_nm": 0.072, "abbe_number": null, "onset_of_direct_absorption_at_1_per_μm_eV": 2.49, "onset_above_band_gap_eV": 0.19, "onset_of_direct_absorption_at_10_per_μm_eV": 2.83, "direct_absorption_at_589_nm_per_μm": 0, "efficiency_of_an_ideal_solar_cell_0.5_μm_thick_by_direct_absorption_percent": 12.3}, "structure": {"cell": {"a": 7.587, "b": 7.586, "c": 7.594, "alpha": 90, "beta": 89.92, "gamma": 89.9}, "sites": [["Sr", "1a", 0, 0, 0], ["Sr", "1a", 0.0009, 0.5061, 0.9962], ["Sr", "1a", 0.4907, 0.0143, 0.0174], ["Ca", "1a", 0.0008, 0.9984, 0.4987], ["Ca", "1a", 0.001, 0.4927, 0.4996], ["Ca", "1a", 0.4908, 0.5228, 0.0246], ["Ca", "1a", 0.491, 0.02, 0.5241], ["Ca", "1a", 0.4928, 0.53, 0.5206], ["Mn", "1a", 0.2466, 0.2598, 0.2628], ["Mn", "1a", 0.2469, 0.2625, 0.7546], ["Mn", "1a", 0.2472, 0.7586, 0.2635], ["Mn", "1a", 0.247, 0.7604, 0.755], ["Mn", "1a", 0.7443, 0.7607, 0.7561], ["Ti", "1a", 0.7444, 0.2599, 0.2625], ["Ti", "1a", 0.7448, 0.2624, 0.7556], ["Ti", "1a", 0.745, 0.7594, 0.2635], ["O", "1a", -0.0023, 0.7891, 0.7315], ["O", "1a", 0.0012, 0.7344, 0.2921], ["O", "1a", 0.0012, 0.243, 0.7857], ["O", "1a", 0.0012, 0.2865, 0.2357], ["O", "1a", 0.2054, 0.2342, 0.5083], ["O", "1a", 0.2181, 0.0085, 0.2434], ["O", "1a", 0.2184, 0.5116, 0.7244], ["O", "1a", 0.2292, 0.7387, 0.0095], ["O", "1a", 0.2773, 0.5087, 0.2887], ["O", "1a", 0.275, 0.0101, 0.7735], ["O", "1a", 0.2819, 0.2875, 0.0072], ["O", "1a", 0.2799, 0.7876, 0.5103], ["O", "1a", 0.4906, 0.2301, 0.2934], ["O", "1a", 0.4909, 0.2828, 0.7159], ["O", "1a", 0.4913, 0.7745, 0.2397], ["O", "1a", 0.4952, 0.7208, 0.7822], ["O", "1a", 0.7158, 0.798, 0.5144], ["O", "1a", 0.7132, 0.2945, 0.008], ["O", "1a", 0.7201, 0.0067, 0.7857], ["O", "1a", 0.7213, 0.5093, 0.2985], ["O", "1a", 0.7619, 0.73, 0.0058], ["O", "1a", 0.7693, 0.0084, 0.2323], ["O", "1a", 0.7715, 0.5151, 0.7172], ["O", "1a", 0.7804, 0.224, 0.5091]], "relaxed_in": "r²SCAN+U (U = 1.7 eV on Mn and 1.4 eV on Ti)", "starting_structure": "a calculated one from the Alexandria database"}, "ground_state": {"method": "r²SCAN+U", "program": "dft", "energy_above_hull_meV_per_atom": 26, "magnetic_order": "antiferromagnetic"}, "notes_on_the_results": {"notes": ["Every transition is moved up by 1.03 eV, which makes the least direct gap 2.30 eV, as in HSE06. That is also its band gap.", "The transition across r²SCAN+U's least direct gap is forbidden or nearly so: its Kane energy 2|p|²/m is under 0.01 eV. The first transition at that point whose mean Kane energy is 1 eV or more lies 0.61 eV higher.", "Some polarisation reaches 1 per μm at 2.46 eV, and at 2.62 eV all of them do, a spread of 0.16 eV. The first polarisation lies at 45° from b and the last along a, 89° apart.", "Up to 9 eV, the mean ε₂, smoothed by 0.1 eV, has peaks of 4.5 at 3.2 eV and 6.9 at 5.8 eV.", "The mean index rises by 0.3448 from 656 to 486 nm, for an Abbe number of 4.8, which doesn't count, since the crystal absorbs at or near those wavelengths.", "Sunlight (AM1.5G) offers 9.0 mA/cm² above the band gap of 2.30 eV, of which a film 500 nm thick on a mirror, with no reflection at its front, absorbs 6.7. With only the radiative loss of a perfect absorber with that gap, a film's efficiency would be 12.3%.", "The remaining notes are on the crystal's structure and ground state.", "In rougher runs, whose k-points may differ, another magnetic order lies only 1.8 meV per Mn above the one that is given, and has a gap in r²SCAN+U that is about 0.5 eV narrower."]}, "run_times": {"this_property": ["HSE06 single point (80 atoms, 9 k-points, spin-polarised): 87 s on 32 vCPUs (AMD EPYC).", "r²SCAN+U single point with independent-particle optics (80 atoms, 48 k-points, 24-point k-mesh for the optics, 699 bands, k·p interpolation between the k-points, spin-polarised): 9.2 min on 32 vCPUs (AMD EPYC).", "r²SCAN+U single point with independent-particle optics (80 atoms, 48 k-points, 1 k-point for the optics, 257 empty bands, spin-polarised): 22 min on 16 vCPUs (AMD EPYC).", "Together these used 11 vCPU-hours."]}}